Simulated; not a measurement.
{"material": "amorphous AlLuO₃ on SiGe", "family": "amorphous insulators on silicon, germanium and other cubic channels", "design": {"channel": "SiGe", "host": "Lu", "guest": "Al", "share": 0.5, "nitrogen": 0}, "what": "one periodic stack of amorphous AlLuO₃ and SiGe(001), with two interfaces", "formula": "Al26Lu26Ge44O94Si44", "method": "A stack is periodic, with two abrupt interfaces on SiGe(001), and has no native oxide, interlayer, hydrogen or fixed charge. The insulator has just enough extra anions to take the electrons of the faces' cut bonds. The channel is an unstrained, ordered cell of eight atoms, and not a random alloy. The insulator was melted and quenched between the faces by the learned potential PET-MAD, with every mass set to 25 u, under restraints that keep the channel whole, its back bonds free of anions, the anions apart and the film unpolarised. Then r²SCAN relaxed it for up to about eight steps at one k-point, with the channel's inner planes held, and lined up the two sides by the potentials at their atoms. The insulator's edges are medians over 6 cells of the glass alone, which PET-MAD quenched and r²SCAN relaxed. They are from PBE0 with 1/ε∞ of exact exchange, in one snapshot of PET-MAD's zero-point and 300 K vibrations. The channel's edges are HSE06's at r²SCAN's lattice, with the valence edge raised as spin–orbit coupling raises r²SCAN's. The code is our DFT code, but for the channel's lattice and spin–orbit shift and the glass's ε∞, which are VASP's.", "check_against_measurements": {"summary": "This method failed its check, against internal photoemission from one group on 12 channels and photoemission from seven groups on silicon. Between channels, a change in the insulator's conduction edge over the channel's valence edge was 0.68 eV off (root mean square), where 0.5 was allowed and predicting no change gives 0.70. A change of insulator was 0.69 eV off for electrons, against 0.64, and 0.87 for holes, against 0.92. Without silica, both were about twice as far off as predicting no change. Against internal photoemission, the conduction edges of insulators other than silica lay 0.5 eV too low on silicon, on average, and 0.5 eV too high on germanium. Barriers for holes were 0.7 eV too high on average, and Al₂O₃'s and HfO₂'s on silicon 0.9 to 2.3 eV too high. Nine of the alloy channels weren't compared, SiGe among them. The channel's gap, which the barrier for electrons subtracts, is unchecked, as are the density, the permittivity and the bonds.", "properties": {}}, "caveats": ["The potential feels no long-range field, and it sets where the ions near the interface end up, and so the interface's dipole. Melting eight pairs again in r²SCAN moved their mean barriers by up to 0.7 eV, and the standard errors leave that out.", "A stack has a gap if r²SCAN gives it over 0.3 eV at its one k-point. The others are averaged in, and the mean is unsound if they are the majority.", "By our own rule, a cell is partly crystallised if its cations' strongest Bragg peak is over half a perfect crystal's. Glassy ones have 0.15 to 0.4 of it, and some lie between.", "The hybrid's gaps of these glasses can miss those of real films by about 2 eV either way. Silica's is 9.9 eV against a measured 8.9 (Afanas'ev and Stesmans, 2000)."], "this_stack": {"electron_barrier_ev": 2.55, "hole_barrier_ev": 2.966, "r2scan_gap_at_one_k_point_ev": 0.607}, "mean_of_all_stacks": {"electron_barrier_ev": 2.439, "hole_barrier_ev": 3.077, "percent_with_a_gap": 90.0}, "partly_crystallised": false, "strongest_bragg_peak_of_the_cations": 0.211, "mean_atom_of_the_channel_faces": {"bonds_to_insulator_anions": 2.0, "bonds_to_insulator_cations": 0.125, "bonds_along_the_face": 0.0, "share_with_under_four_bonds": 0.062}, "largest_force_left_ev_angstrom": 0.113, "quench_ps": 13.8, "structure_from_learned_potential": {"lattice_angstrom": [[11.106, 0.0, 0.0], [0.0, 11.106, 0.0], [0.0, 0.0, 31.04]], "sites_fractional": [["Si", 0.9631, 0.975, 0.4492], ["Ge", 0.2425, 0.2498, 0.4543], ["Si", 0.9877, 0.4706, 0.4483], ["Ge", 0.2523, 0.7708, 0.4511], ["Si", 0.4802, 0.9689, 0.4521], ["Ge", 0.7661, 0.2766, 0.4452], ["Si", 0.4752, 0.4496, 0.4473], ["Ge", 0.7461, 0.7724, 0.4424], ["Si", 0.1194, 0.3659, 0.4015], ["Ge", 0.3738, 0.1194, 0.4079], ["Si", 0.1087, 0.8733, 0.404], ["Ge", 0.3756, 0.6193, 0.4085], ["Si", 0.6177, 0.3705, 0.3991], ["Ge", 0.8785, 0.1248, 0.4028], ["Si", 0.6094, 0.8818, 0.3989], ["Ge", 0.8794, 0.6218, 0.4061], ["Si", 0.0011, 0.2463, 0.357], ["Ge", 0.2427, 0.9999, 0.3604], ["Si", 0.9988, 0.7444, 0.3583], ["Ge", 0.245, 0.5002, 0.3601], ["Si", 0.4973, 0.2396, 0.3583], ["Ge", 0.7444, 0.0039, 0.3579], ["Si", 0.4963, 0.7433, 0.3589], ["Ge", 0.7462, 0.5041, 0.3587], ["Si", 0.1223, 0.125, 0.3131], ["Ge", 0.3778, 0.375, 0.3131], ["Si", 0.1223, 0.625, 0.3131], ["Ge", 0.3778, 0.875, 0.3131], ["Si", 0.6223, 0.125, 0.3131], ["Ge", 0.8778, 0.375, 0.3131], ["Si", 0.6223, 0.625, 0.3131], ["Ge", 0.8778, 0.875, 0.3131], ["Si", 0.0027, 0.0, 0.2683], ["Ge", 0.2472, 0.25, 0.2683], ["Si", 0.0027, 0.5, 0.2683], ["Ge", 0.2472, 0.75, 0.2683], ["Si", 0.5027, 0.0, 0.2683], ["Ge", 0.7472, 0.25, 0.2683], ["Si", 0.5027, 0.5, 0.2683], ["Ge", 0.7472, 0.75, 0.2683], ["Si", 0.1223, 0.375, 0.2236], ["Ge", 0.3778, 0.125, 0.2236], ["Si", 0.1223, 0.875, 0.2236], ["Ge", 0.3778, 0.625, 0.2236], ["Si", 0.6223, 0.375, 0.2236], ["Ge", 0.8778, 0.125, 0.2236], ["Si", 0.6223, 0.875, 0.2236], ["Ge", 0.8778, 0.625, 0.2236], ["Si", 0.0027, 0.25, 0.1789], ["Ge", 0.2472, 0.0, 0.1789], ["Si", 0.0027, 0.75, 0.1789], ["Ge", 0.2472, 0.5, 0.1789], ["Si", 0.5027, 0.25, 0.1789], ["Ge", 0.7472, 0.0, 0.1789], ["Si", 0.5027, 0.75, 0.1789], ["Ge", 0.7472, 0.5, 0.1789], ["Si", 0.1223, 0.125, 0.1342], ["Ge", 0.3778, 0.375, 0.1342], ["Si", 0.1223, 0.625, 0.1342], ["Ge", 0.3778, 0.875, 0.1342], ["Si", 0.6223, 0.125, 0.1342], ["Ge", 0.8778, 0.375, 0.1342], ["Si", 0.6223, 0.625, 0.1342], ["Ge", 0.8778, 0.875, 0.1342], ["Si", 0.0037, 0.001, 0.0901], ["Ge", 0.256, 0.24, 0.0913], ["Si", 0.0015, 0.5027, 0.0895], ["Ge", 0.2472, 0.7513, 0.0856], ["Si", 0.5051, 0.9965, 0.0887], ["Ge", 0.7463, 0.2521, 0.088], ["Si", 0.5019, 0.5049, 0.0883], ["Ge", 0.7525, 0.7444, 0.0896], ["Si", 0.1285, 0.3703, 0.0524], ["Ge", 0.3866, 0.1218, 0.043], ["Si", 0.1134, 0.8787, 0.0421], ["Ge", 0.3904, 0.6362, 0.0396], ["Si", 0.6194, 0.3773, 0.0433], ["Ge", 0.8888, 0.1332, 0.0454], ["Si", 0.6225, 0.865, 0.046], ["Ge", 0.893, 0.6362, 0.0419], ["Si", 0.0364, 0.24, 0.0038], ["Ge", 0.2356, 0.0141, 0.9994], ["Si", 0.9842, 0.7828, 0.9903], ["Ge", 0.2673, 0.4773, 0.0092], ["Si", 0.4816, 0.2703, 0.9984], ["Ge", 0.7701, 0.9819, 0.0092], ["Si", 0.5356, 0.7397, 0.9903], ["Ge", 0.7395, 0.5224, 0.0041], ["Lu", 0.0741, 0.7362, 0.7446], ["O", 0.5278, 0.9874, 0.7019], ["O", 0.9978, 0.3033, 0.9582], ["O", 0.2428, 0.069, 0.6777], ["Lu", 0.0754, 0.0264, 0.5554], ["Lu", 0.0374, 0.3993, 0.617], ["O", 0.6368, 0.635, 0.9808], ["O", 0.1778, 0.5607, 0.7318], ["Al", 0.2345, 0.8219, 0.5591], ["O", 0.8033, 0.4738, 0.9541], ["Al", 0.5666, 0.8386, 0.7232], ["O", 0.333, 0.7983, 0.8729], ["Al", 0.7766, 0.5744, 0.9096], ["O", 0.4324, 0.4769, 0.5738], ["O", 0.0716, 0.8343, 0.5641], ["O", 0.2913, 0.9469, 0.954], ["O", 0.4738, 0.757, 0.6888], ["O", 0.6364, 0.1837, 0.6686], ["O", 0.8928, 0.0909, 0.5676], ["O", 0.8762, 0.384, 0.463], ["Al", 0.3068, 0.5663, 0.5906], ["Lu", 0.6125, 0.6721, 0.8251], ["Al", 0.8405, 0.538, 0.7056], ["Al", 0.3873, 0.8906, 0.9144], ["Lu", 0.3666, 0.9103, 0.6639], ["O", 0.7048, 0.5071, 0.6769], ["O", 0.1371, 0.0839, 0.8888], ["O", 0.5362, 0.9085, 0.6136], ["O", 0.834, 0.4199, 0.7436], ["O", 0.5192, 0.06, 0.7966], ["O", 0.6406, 0.5512, 0.8854], ["O", 0.5277, 0.2222, 0.9508], ["O", 0.0391, 0.6103, 0.803], ["O", 0.4257, 0.0892, 0.6285], ["O", 0.5955, 0.2908, 0.7461], ["Lu", 0.75, 0.0488, 0.5239], ["O", 0.9956, 0.083, 0.8201], ["O", 0.2665, 0.971, 0.7971], ["Al", 0.5132, 0.469, 0.8726], ["O", 0.68, 0.3659, 0.6043], ["Lu", 0.5007, 0.6237, 0.529], ["O", 0.245, 0.7884, 0.7075], ["O", 0.2116, 0.3072, 0.9029], ["O", 0.4168, 0.2409, 0.5493], ["O", 0.7829, 0.0406, 0.7948], ["O", 0.962, 0.9025, 0.7536], ["Al", 0.6633, 0.1588, 0.93], ["O", 0.4391, 0.0193, 0.8846], ["O", 0.2064, 0.2137, 0.5954], ["O", 0.6357, 0.1303, 0.5713], ["O", 0.7166, 0.8798, 0.7307], ["Lu", 0.8732, 0.5065, 0.8112], ["O", 0.546, 0.4677, 0.493], ["O", 0.4008, 0.4343, 0.9092], ["O", 0.5453, 0.0137, 0.4959], ["O", 0.3587, 0.3692, 0.4565], ["O", 0.2729, 0.9737, 0.5487], ["Lu", 0.9659, 0.2962, 0.7126], ["O", 0.7884, 0.3149, 0.8164], ["O", 0.3815, 0.8653, 0.4646], ["Lu", 0.8593, 0.834, 0.6838], ["O", 0.7396, 0.9846, 0.6431], ["Al", 0.2962, 0.1764, 0.6401], ["O", 0.051, 0.7408, 0.948], ["O", 0.8333, 0.9087, 0.464], ["O", 0.8711, 0.6959, 0.5066], ["Lu", 0.2687, 0.4483, 0.6852], ["O", 0.7749, 0.2577, 0.9169], ["Lu", 0.7876, 0.1735, 0.6187], ["Al", 0.0358, 0.9868, 0.8642], ["Al", 0.363, 0.089, 0.7913], ["O", 0.5132, 0.3289, 0.846], ["O", 0.1607, 0.2962, 0.6895], ["Al", 0.1341, 0.4976, 0.7815], ["O", 0.4234, 0.4704, 0.7227], ["O", 0.0912, 0.8447, 0.8496], ["O", 0.9849, 0.2653, 0.8802], ["Al", 0.6882, 0.8613, 0.61], ["Lu", 0.5729, 0.3643, 0.673], ["O", 0.3134, 0.2072, 0.8266], ["Lu", 0.8045, 0.8481, 0.7902], ["Lu", 0.3753, 0.6691, 0.7392], ["O", 0.3744, 0.3259, 0.6411], ["O", 0.6587, 0.0875, 0.8795], ["O", 0.8523, 0.1409, 0.7254], ["O", 0.9407, 0.5296, 0.5829], ["Lu", 0.748, 0.8861, 0.9098], ["O", 0.64, 0.733, 0.4855], ["O", 0.0439, 0.371, 0.7857], ["O", 0.3654, 0.3551, 0.9918], ["Lu", 0.1174, 0.2317, 0.8257], ["Al", 0.0955, 0.2089, 0.9196], ["Al", 0.3191, 0.3329, 0.5802], ["O", 0.7085, 0.2308, 0.4958], ["O", 0.7631, 0.7408, 0.6354], ["Lu", 0.7668, 0.548, 0.6122], ["Al", 0.7042, 0.3728, 0.7739], ["Al", 0.2449, 0.8478, 0.8295], ["O", 0.449, 0.579, 0.8385], ["O", 0.1903, 0.5105, 0.9625], ["Al", 0.9433, 0.0616, 0.7646], ["O", 0.0653, 0.5246, 0.486], ["O", 0.0327, 0.762, 0.6742], ["Al", 0.1786, 0.7405, 0.6572], ["Al", 0.2959, 0.6067, 0.8377], ["O", 0.3406, 0.694, 0.5602], ["O", 0.0242, 0.0321, 0.4907], ["O", 0.19, 0.5745, 0.8786], ["O", 0.3395, 0.1936, 0.7474], ["Lu", 0.3927, 0.23, 0.8886], ["O", 0.6594, 0.6335, 0.5636], ["O", 0.2717, 0.465, 0.8062], ["O", 0.2041, 0.4487, 0.5796], ["O", 0.8696, 0.8763, 0.9812], ["O", 0.1298, 0.142, 0.9783], ["Al", 0.561, 0.0005, 0.8472], ["O", 0.6441, 0.8636, 0.8491], ["O", 0.5046, 0.8117, 0.9462], ["O", 0.8719, 0.6782, 0.7303], ["O", 0.8914, 0.9771, 0.8855], ["O", 0.814, 0.6875, 0.8266], ["O", 0.1907, 0.75, 0.5022], ["O", 0.8305, 0.7183, 0.9132], ["O", 0.9631, 0.481, 0.6745], ["Lu", 0.8245, 0.1599, 0.8515], ["Al", 0.2046, 0.1647, 0.7193], ["O", 0.2585, 0.7155, 0.797], ["Lu", 0.4223, 0.3509, 0.7836], ["O", 0.2488, 0.8322, 0.6194], ["Al", 0.576, 0.0442, 0.6481], ["Lu", 0.0193, 0.6829, 0.8824], ["Al", 0.8928, 0.361, 0.9174], ["O", 0.0774, 0.1485, 0.7502], ["Lu", 0.6635, 0.1, 0.7401], ["Lu", 0.4463, 0.0501, 0.5587], ["Lu", 0.5896, 0.3179, 0.5457], ["Al", 0.7402, 0.735, 0.5303], ["O", 0.9023, 0.498, 0.8834], ["O", 0.6644, 0.5141, 0.7922], ["O", 0.2471, 0.5986, 0.6426], ["O", 0.5259, 0.7612, 0.7708], ["O", 0.9368, 0.2586, 0.644], ["O", 0.7009, 0.0303, 0.9605], ["Al", 0.2463, 0.4622, 0.9137], ["O", 0.7302, 0.8742, 0.5558], ["Lu", 0.0259, 0.652, 0.535]]}, "structure_after_r2scan": {"lattice_angstrom": [[11.106, 0.0, 0.0], [0.0, 11.106, 0.0], [0.0, 0.0, 31.04]], "sites_fractional": [["Si", 0.9684, 0.9842, 0.4495], ["Ge", 0.2465, 0.2551, 0.462], ["Si", 0.9892, 0.4725, 0.4463], ["Ge", 0.2543, 0.7723, 0.4497], ["Si", 0.486, 0.9677, 0.4524], ["Ge", 0.7706, 0.2747, 0.4455], ["Si", 0.4811, 0.4503, 0.4484], ["Ge", 0.7593, 0.7678, 0.4505], ["Si", 0.1289, 0.3625, 0.4013], ["Ge", 0.3714, 0.124, 0.4068], ["Si", 0.1103, 0.8751, 0.4043], ["Ge", 0.3806, 0.62, 0.41], ["Si", 0.6202, 0.3678, 0.4003], ["Ge", 0.8821, 0.128, 0.402], ["Si", 0.6193, 0.8782, 0.4001], ["Ge", 0.8783, 0.621, 0.4023], ["Si", 0.0039, 0.2504, 0.3569], ["Ge", 0.2437, 0.0, 0.3602], ["Si", 0.0007, 0.7474, 0.3579], ["Ge", 0.2482, 0.5014, 0.3605], ["Si", 0.4981, 0.2405, 0.3584], ["Ge", 0.7473, 0.0039, 0.3581], ["Si", 0.4993, 0.7449, 0.3599], ["Ge", 0.7439, 0.5007, 0.3581], ["Si", 0.1223, 0.125, 0.3131], ["Ge", 0.3778, 0.375, 0.3131], ["Si", 0.1223, 0.625, 0.3131], ["Ge", 0.3778, 0.875, 0.3131], ["Si", 0.6223, 0.125, 0.3131], ["Ge", 0.8778, 0.375, 0.3131], ["Si", 0.6223, 0.625, 0.3131], ["Ge", 0.8778, 0.875, 0.3131], ["Si", 0.0027, 0.0, 0.2683], ["Ge", 0.2472, 0.25, 0.2683], ["Si", 0.0027, 0.5, 0.2683], ["Ge", 0.2472, 0.75, 0.2683], ["Si", 0.5027, 0.0, 0.2683], ["Ge", 0.7472, 0.25, 0.2683], ["Si", 0.5027, 0.5, 0.2683], ["Ge", 0.7472, 0.75, 0.2683], ["Si", 0.1223, 0.375, 0.2236], ["Ge", 0.3778, 0.125, 0.2236], ["Si", 0.1223, 0.875, 0.2236], ["Ge", 0.3778, 0.625, 0.2236], ["Si", 0.6223, 0.375, 0.2236], ["Ge", 0.8778, 0.125, 0.2236], ["Si", 0.6223, 0.875, 0.2236], ["Ge", 0.8778, 0.625, 0.2236], ["Si", 0.0027, 0.25, 0.1789], ["Ge", 0.2472, 0.0, 0.1789], ["Si", 0.0027, 0.75, 0.1789], ["Ge", 0.2472, 0.5, 0.1789], ["Si", 0.5027, 0.25, 0.1789], ["Ge", 0.7472, 0.0, 0.1789], ["Si", 0.5027, 0.75, 0.1789], ["Ge", 0.7472, 0.5, 0.1789], ["Si", 0.1223, 0.125, 0.1342], ["Ge", 0.3778, 0.375, 0.1342], ["Si", 0.1223, 0.625, 0.1342], ["Ge", 0.3778, 0.875, 0.1342], ["Si", 0.6223, 0.125, 0.1342], ["Ge", 0.8778, 0.375, 0.1342], ["Si", 0.6223, 0.625, 0.1342], ["Ge", 0.8778, 0.875, 0.1342], ["Si", 0.0034, 0.0011, 0.0902], ["Ge", 0.255, 0.2412, 0.0916], ["Si", 1.0, 0.5041, 0.0897], ["Ge", 0.2473, 0.7515, 0.0861], ["Si", 0.5048, 0.9969, 0.089], ["Ge", 0.7464, 0.2522, 0.0886], ["Si", 0.5013, 0.5054, 0.0881], ["Ge", 0.7532, 0.7444, 0.0896], ["Si", 0.128, 0.3732, 0.0526], ["Ge", 0.3863, 0.1231, 0.0433], ["Si", 0.1137, 0.878, 0.0422], ["Ge", 0.3884, 0.6374, 0.039], ["Si", 0.6192, 0.3764, 0.0433], ["Ge", 0.8883, 0.1343, 0.0455], ["Si", 0.6254, 0.8679, 0.0461], ["Ge", 0.8911, 0.6349, 0.0405], ["Si", 0.0366, 0.2419, 0.0047], ["Ge", 0.235, 0.0156, 0.0007], ["Si", 0.9843, 0.7831, 0.9906], ["Ge", 0.2666, 0.4767, 0.0089], ["Si", 0.4808, 0.2712, 0.9987], ["Ge", 0.7729, 0.9832, 0.0088], ["Si", 0.5375, 0.7427, 0.9919], ["Ge", 0.7361, 0.5215, 0.0037], ["Lu", 0.0709, 0.7365, 0.7454], ["O", 0.5277, 0.9855, 0.7034], ["O", 0.9923, 0.3, 0.9587], ["O", 0.242, 0.0643, 0.6775], ["Lu", 0.0908, 0.0398, 0.5567], ["Lu", 0.027, 0.4314, 0.6149], ["O", 0.6334, 0.6345, 0.9813], ["O", 0.1604, 0.5537, 0.7287], ["Al", 0.2333, 0.8198, 0.5587], ["O", 0.7958, 0.4725, 0.953], ["Al", 0.5644, 0.8405, 0.7277], ["O", 0.3436, 0.8021, 0.874], ["Al", 0.7681, 0.5735, 0.9085], ["O", 0.4219, 0.4724, 0.575], ["O", 0.0715, 0.8417, 0.5631], ["O", 0.2941, 0.9517, 0.9552], ["O", 0.4805, 0.7555, 0.691], ["O", 0.6365, 0.1827, 0.6697], ["O", 0.9043, 0.0922, 0.5712], ["O", 0.8807, 0.3844, 0.4616], ["Al", 0.287, 0.554, 0.5868], ["Lu", 0.6027, 0.673, 0.8247], ["Al", 0.8184, 0.5442, 0.7062], ["Al", 0.3903, 0.8939, 0.916], ["Lu", 0.3693, 0.8996, 0.6637], ["O", 0.6794, 0.5138, 0.6795], ["O", 0.1097, 0.0685, 0.897], ["O", 0.5391, 0.9052, 0.6147], ["O", 0.8259, 0.4169, 0.7401], ["O", 0.517, 0.0604, 0.7976], ["O", 0.6301, 0.5525, 0.8844], ["O", 0.5281, 0.2203, 0.9515], ["O", 0.0344, 0.607, 0.8026], ["O", 0.4302, 0.0841, 0.6294], ["O", 0.5893, 0.2914, 0.7461], ["Lu", 0.7696, 0.0476, 0.5262], ["O", 0.9996, 0.0878, 0.8208], ["O", 0.2723, 0.9562, 0.796], ["Al", 0.508, 0.4632, 0.8708], ["O", 0.6785, 0.3662, 0.6066], ["Lu", 0.4938, 0.6138, 0.5317], ["O", 0.2461, 0.7726, 0.7047], ["O", 0.2091, 0.2989, 0.9035], ["O", 0.4262, 0.2362, 0.5492], ["O", 0.7859, 0.0569, 0.794], ["O", 0.9598, 0.9024, 0.7569], ["Al", 0.6631, 0.1584, 0.9295], ["O", 0.4414, 0.0248, 0.8871], ["O", 0.2155, 0.1889, 0.5914], ["O", 0.6482, 0.1287, 0.5722], ["O", 0.7123, 0.8808, 0.7395], ["Lu", 0.8641, 0.5123, 0.8095], ["O", 0.552, 0.464, 0.4944], ["O", 0.396, 0.432, 0.9075], ["O", 0.5503, 0.0121, 0.4959], ["O", 0.3628, 0.3724, 0.4574], ["O", 0.2852, 0.9661, 0.5484], ["Lu", 0.9613, 0.2932, 0.7121], ["O", 0.7807, 0.3215, 0.8157], ["O", 0.3798, 0.8719, 0.4617], ["Lu", 0.8518, 0.8359, 0.6903], ["O", 0.74, 0.9831, 0.6464], ["Al", 0.2981, 0.1652, 0.6387], ["O", 0.0503, 0.7408, 0.948], ["O", 0.8375, 0.9195, 0.464], ["O", 0.8512, 0.711, 0.5003], ["Lu", 0.2613, 0.4464, 0.6838], ["O", 0.7741, 0.2576, 0.9159], ["Lu", 0.7942, 0.1735, 0.6221], ["Al", 0.0334, 0.9783, 0.8617], ["Al", 0.3593, 0.0815, 0.7918], ["O", 0.5091, 0.3219, 0.8453], ["O", 0.1566, 0.2967, 0.692], ["Al", 0.1184, 0.4914, 0.7778], ["O", 0.4139, 0.4659, 0.7223], ["O", 0.0985, 0.8378, 0.8494], ["O", 0.9843, 0.272, 0.8795], ["Al", 0.6912, 0.8599, 0.613], ["Lu", 0.5648, 0.362, 0.6725], ["O", 0.3064, 0.1959, 0.828], ["Lu", 0.8095, 0.8618, 0.8016], ["Lu", 0.3775, 0.6634, 0.7392], ["O", 0.365, 0.3181, 0.64], ["O", 0.6624, 0.0874, 0.8788], ["O", 0.8548, 0.1354, 0.7217], ["O", 0.9312, 0.5514, 0.5762], ["Lu", 0.7445, 0.881, 0.9102], ["O", 0.6289, 0.7358, 0.4875], ["O", 0.0259, 0.3675, 0.7824], ["O", 0.3657, 0.3561, 0.9906], ["Lu", 0.1147, 0.2435, 0.8245], ["Al", 0.0882, 0.2066, 0.9202], ["Al", 0.3191, 0.3209, 0.5789], ["O", 0.7206, 0.2268, 0.4968], ["O", 0.7605, 0.7405, 0.6398], ["Lu", 0.7634, 0.5509, 0.6167], ["Al", 0.6981, 0.3764, 0.7723], ["Al", 0.2525, 0.8359, 0.8302], ["O", 0.44, 0.5597, 0.8319], ["O", 0.1867, 0.5064, 0.9622], ["Al", 0.9429, 0.0628, 0.7647], ["O", 0.0589, 0.5397, 0.4833], ["O", 0.0276, 0.7748, 0.6761], ["Al", 0.1665, 0.7371, 0.6556], ["Al", 0.2844, 0.5817, 0.8339], ["O", 0.3245, 0.6822, 0.5575], ["O", 0.0241, 0.0434, 0.4918], ["O", 0.1854, 0.5658, 0.8778], ["O", 0.3366, 0.1871, 0.7482], ["Lu", 0.3904, 0.2256, 0.8889], ["O", 0.6525, 0.634, 0.5664], ["O", 0.2504, 0.4437, 0.8041], ["O", 0.1964, 0.4279, 0.575], ["O", 0.8726, 0.8791, 0.9804], ["O", 0.1329, 0.1462, 0.981], ["Al", 0.5585, 0.0029, 0.8483], ["O", 0.6374, 0.8639, 0.8499], ["O", 0.5084, 0.8162, 0.9478], ["O", 0.8689, 0.6744, 0.7328], ["O", 0.8816, 0.9392, 0.8702], ["O", 0.8043, 0.6879, 0.8295], ["O", 0.1842, 0.7597, 0.4998], ["O", 0.8254, 0.7142, 0.9165], ["O", 0.9211, 0.5095, 0.6646], ["Lu", 0.8239, 0.1694, 0.85], ["Al", 0.2031, 0.1614, 0.7189], ["O", 0.2572, 0.7023, 0.7974], ["Lu", 0.4175, 0.3434, 0.7829], ["O", 0.2493, 0.8223, 0.6188], ["Al", 0.5776, 0.0417, 0.6503], ["Lu", 0.0144, 0.6815, 0.883], ["Al", 0.8895, 0.3637, 0.9175], ["O", 0.0757, 0.1472, 0.7497], ["Lu", 0.6626, 0.1, 0.7406], ["Lu", 0.4563, 0.0449, 0.5595], ["Lu", 0.6002, 0.3111, 0.5469], ["Al", 0.7258, 0.736, 0.533], ["O", 0.8951, 0.4987, 0.8825], ["O", 0.6621, 0.5202, 0.7892], ["O", 0.2059, 0.5848, 0.6364], ["O", 0.511, 0.7645, 0.7736], ["O", 0.9395, 0.2789, 0.6419], ["O", 0.7062, 0.0306, 0.9592], ["Al", 0.2421, 0.4556, 0.9139], ["O", 0.7358, 0.8737, 0.5587], ["Lu", 0.0152, 0.6733, 0.53]]}, "definitions": "The barrier for holes is the channel's valence edge less the insulator's, and that for electrons is the insulator's conduction edge less the channel's. By our own rule, the glass's valence edge passes over one filled level for every 20 anions, which in oxides usually puts it 0.2 to 0.7 eV under the highest, and with nitrogen can put it further. Its conduction edge passes over up to as many empty levels that are spread over fewer than ten atoms.", "run_times": ["r²SCAN and HSE06 on the channel's crystal in our DFT code (8 atoms): 40 s on 16 vCPUs (AMD EPYC).", "melt, quench and vibrations of the glass with PET-MAD, 6 runs (110 atoms): 2,992 to 3,443 s each on 4 vCPUs (AMD EPYC).", "r²SCAN relaxation of the glass in our DFT code, 6 runs (110 atoms): 153 to 963 s each on 16 vCPUs (AMD EPYC, Intel Xeon).", "levels of the glass in our DFT code, once with HSE06 and twice with dielectric-dependent PBE0, 6 runs (110 atoms): 305 to 1,086 s each on 16 vCPUs (AMD EPYC, Intel Xeon).", "melt and quench of the insulator on the channel with PET-MAD, 10 runs (234 atoms): 744 to 1,373 s each on 16 vCPUs (AMD EPYC, Intel Xeon).", "r²SCAN relaxation of the stack in our DFT code, 10 runs (234 atoms): 183 to 507 s each on 16 vCPUs (AMD EPYC, Intel Xeon)."]}